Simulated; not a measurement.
{"formula": "Pr8B7Cl7", "space_group": "P-1", "property": "Bader charges", "method": {"name": "r²SCAN, with Bader's analysis of the density", "program": "our DFT code", "known_error": "In our tests on ten compounds of lanthanides with 4f in the core, our DFT code's charge on the lanthanide was 0.03 to 0.08 e higher than VASP's, and no other element's differed by more."}, "notes": ["Sites are numbered by element in the order of the structure's list, and are given only where an element's atoms differ by 0.05 e or more.", "A Bader charge is not an oxidation state: in a salt it's usually smaller, and in an alloy it also counts how the atoms share the space.", "Our own script averages the atoms' charges, and gives any maximum of the density on a bond between two like atoms of a non-metal or metalloid to those atoms.", "Electrons between the atoms, as in an electride, count as an atom's unless the density has a maximum there.", "The remaining notes are on the crystal's structure and ground state.", "Pr is calculated as trivalent, with its 4f electrons held in the core, so their moment and levels are left out. Its PAW file is pslibrary's, regenerated with an added f projector that was set by agreement with VASP."], "values": {"mean_charges_e": {"Pr": 1.52, "B": -0.9, "Cl": -0.84}, "charges_of_unlike_sites_e": {"Pr1": 1.54, "Pr2": 1.52, "Pr3": 1.56, "Pr4": 1.46, "Pr5": 1.45, "Pr6": 1.56, "Pr7": 1.45, "Pr8": 1.59, "B1": -1.09, "B2": -0.92, "B3": -0.91, "B4": -0.53, "B5": -0.53, "B6": -1.58, "B7": -0.69, "Cl1": -0.87, "Cl2": -0.87, "Cl3": -0.8, "Cl4": -0.84, "Cl5": -0.85, "Cl6": -0.86, "Cl7": -0.84, "Cl8": -0.81}, "mean_basin_volumes_Å3": {"Pr": 22.0, "B": 12.9, "Cl": 27.4}}, "structure": {"cell": {"a": 7.79, "b": 9.173, "c": 14.366, "alpha": 81.87, "beta": 82.15, "gamma": 64.87}, "sites": [["Pr", "2i", 0.0049, 0.2816, 0.4166], ["Pr", "2i", 0.1113, 0.2949, 0.9682], ["Pr", "2i", 0.1427, 0.8403, 0.7999], ["Pr", "2i", 0.157, 0.5811, 0.2571], ["Pr", "2i", 0.3676, 0.4184, 0.7442], ["Pr", "2i", 0.3825, 0.16, 0.2001], ["Pr", "2i", 0.3816, 0.72, 0.0341], ["Pr", "2i", 0.4916, 0.7308, 0.5749], ["B", "2i", 0.0055, 0.3719, 0.2327], ["B", "2i", 0.0972, 0.5778, 0.874], ["B", "2i", 0.1114, 0.4228, 0.1262], ["B", "2i", 0.2912, 0.4623, 0.068], ["B", "2i", 0.2875, 0.538, 0.9321], ["B", "2i", 0.4916, 0.6435, 0.7475], ["B", "2i", 0.4937, 0.579, 0.8673], ["Cl", "1a", 0, 0, 0], ["Cl", "1d", 0.5, 0, 0], ["Cl", "2i", 0.1082, 0.9739, 0.6031], ["Cl", "2i", 0.1718, 0.3594, 0.5704], ["Cl", "2i", 0.2355, 0.1338, 0.7915], ["Cl", "2i", 0.2564, 0.8805, 0.2116], ["Cl", "2i", 0.3212, 0.6332, 0.432], ["Cl", "2i", 0.3838, 0.0246, 0.3971]], "relaxed_in": "r²SCAN", "starting_structure": "a measured one from the Crystallography Open Database"}, "ground_state": {"method": "r²SCAN", "program": "our DFT code", "energy_above_hull_meV_per_atom": 0, "magnetic_order_without_4f_moments": "none"}, "run_times": {"this_property": ["Our DFT code, r²SCAN single point with Bader charges (44 atoms, 120 k-points): 2.5 min on 16 vCPUs (AMD EPYC)."]}}